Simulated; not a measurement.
{"formula": "BaZn3In2O7", "space_group": "P6_3mc", "property": "effective masses", "method": {"name": "r²SCAN without spin–orbit coupling or phonons, as the bare bands' conductivity masses, averaged over each edge's carriers at 300 K", "program": "The DFT code and BoltzTraP2 26.3.1"}, "notes": ["A carrier's mass is the harmonic mean over directions.", "The distance to the next band is the least at one k-point, among the states within 0.1 eV of the edge.", "The remaining notes are on the crystal's structure and ground state.", "The gap of an oxide of Zn, Cd, In or tetravalent Sn in r²SCAN is often half the real one."], "caution": "Some of these results are doubtful; see the notes after them.", "values": {"electron_mass_mₑ": 0.23, "electron_density_of_states_mass_mₑ": 0.22, "effective_density_of_conduction_states_at_300_K_per_cm3": 2.6e+18, "conduction_bottom_at": "Γ", "distance_to_the_next_conduction_band_eV": 2.12, "hole_mass_mₑ": 2.8, "hole_masses_by_direction_mₑ": {"in the ab plane": 1.9, "along c": 44}, "hole_density_of_states_mass_mₑ": 6.7, "effective_density_of_valence_states_at_300_K_per_cm3": 4.4e+20, "valence_top_at": "Γ", "distance_to_the_next_valence_band_eV": 0.0}, "structure": {"cell": {"a": 6.354, "c": 10.337}, "sites": [["Ba", "2b", "1/3", "2/3", 0], ["Zn", "6c", 0.1766, 0.8234, 0.3407], ["In", "2a", 0, 0, 0.0982], ["In", "2b", "1/3", "2/3", 0.6567], ["O", "2a", 0, 0, 0.2985], ["O", "6c", 0.1744, 0.8256, 0.5313], ["O", "6c", 0.4921, 0.5079, 0.7824]], "relaxed_in": "r²SCAN", "starting_structure": "a calculated one from the Open Quantum Materials Database"}, "ground_state": {"method": "r²SCAN", "program": "dft", "energy_above_hull_meV_per_atom": 28, "magnetic_order": "none"}, "notes_on_the_results": {"notes": ["Two bands meet at the valence top, to within 5 meV.", "The gap of these bands, 1.55 eV, is well under HSE06's with spin–orbit coupling, 2.66, so a light band's mass is probably too light."], "on_the_method": {"known_error": "These bands' gap is far from HSE06's, which our tests don't cover, and a light band's mass can then be off by a factor of two or more."}}, "run_times": {"this_property": ["r²SCAN single point with band energies, 6 runs (26 atoms, 48 k-points): from 10 s (bands at 20 k-points) to 56 s (bands at 320 k-points) on 16 vCPUs (AMD EPYC), summing to 3.0 min.", "BoltzTraP2, band interpolation and Boltzmann transport (26 atoms, 7 bands, 174 irreducible k-points): 9 s on 4 vCPUs (AMD EPYC).", "Together these used 49 vCPU-minutes."]}}